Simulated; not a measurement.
{"film": "amorphous In–Ga oxide (In:Ga = 1:1)", "defect": "one added O", "series": "Added O atoms in amorphous In–Ga oxide (In:Ga = 1:1), from site to site", "method": "Plane-wave PAW DFT in our DFT code, at the one k-point (¼, ¼, ¼) and at the film's own fixed lattice. r²SCAN found the structures, with the middle of a smooth cutoff at 330 eV in the searches and then at 540 eV. HSE06, DD-PBE0 and HISS are single points at those structures, at 510 eV. DD-PBE0 has 1/ε∞ = 0.275 of exact exchange, by the film's calculated ε∞, and HISS is a double range-separated hybrid. An even number of electrons was relaxed without spin, and then tested for a lower magnetic state in r²SCAN, but in the hybrids only at a peroxide's saddles with a narrow gap. \"HSE06, relaxed\" is no single point, but has each structure converged again in HSE06. At each charge DFT relaxed starting structures about the site. Where a first round of those gave a form of the wanted sort, with an even number of electrons, a learned potential proposed more. The lowest form of that sort was taken, which needn't be the lowest in the cell. Where hops were searched, it then settled, step by step, into any lower minimum that it reaches with its charge kept, either over less than 0.2 eV or, if that minimum is no hop away, by a way no higher than its lowest hop. The film wasn't annealed about it. At −2 the added O is an oxide ion like the rest, and is taken to be the one that is left over when all O are matched to the perfect film's sites by the least movement. At 0 two O are bonded, as a peroxide. The first starts lay within about 3.5 Å of the chosen O, and were followed wherever they relaxed to. The charge −1, which has one hole within 4.2 Å of the added O, was searched from their forms. A single hole counts as trapped if two atoms have at least 0.45 of its spin in r²SCAN, by Hirshfeld's moments. r²SCAN tends to spread a hole, and to distort the film too little about it. It may find none where a hybrid would, and the hybrids' single points may bind one too weakly. That, or a missed form, would make the correlation energy U too low. So a hole was also relaxed in HSE06 directly, with the metals pushed back from one O near the defect, and the spin set there. It began from r²SCAN's lowest minimum, or from the form with no hole, and r²SCAN's starts may include its result. In \"HSE06, relaxed\", levels and comparisons between sites take the lower of the two forms, unless that hole went over 4.2 Å away. Where it's over 0.1 eV the lower, those comparisons leave out the other methods' values that involve this charge, as a film's means always do. They leave out those values in every method where HSE06's hole didn't stay at the defect, and r²SCAN's lies over 0.2 eV above one that spread or went elsewhere. A formation energy has the Fermi level at the same method's conduction edge, counts O from ½O₂ at rest, and has Kumagai and Oba's correction for a charge's images. A level (q/q′) is the Fermi level at which those charges' lowest forms tie. Unless they say otherwise, levels are counted from the same method's conduction edge in the perfect cell, with its atoms at rest, so a positive one is in the band. The valence edge is that cell's highest filled level, and a level under it means that the holes would rather be in the band. Two charges' forms may lie at different places, and what is calculated from both then includes the energy of that move. The edges are from a 2×2×2 mesh through Γ. Electrons that spread over more than a quarter of the atoms are the band's, and give no value. Atoms' charges and spins, lengths and harmonic wavenumbers are r²SCAN's, the last with all but the defect's own atoms held. A free energy adds the ideal gases, those atoms' modes and an O₂'s spin states, less the chosen O's three modes for each O of the film that those atoms include or replace, and no other change in the film's vibrations or edges. To see whether the glass itself had relaxed, each of r²SCAN's forms was undone and relaxed, which can miss a gain. A form one hop away wasn't, and may include one. It's the end of a hop that was recorded, and others may end lower. In, Ga and Zn count as bonded to O, F or N within 2.65, 2.35 and 2.5 Å, and to Cl within 0.35 more. Two anions are bonded within 2.1 Å, or 2.3 with Cl. A metal's count of O leaves out an added O₂. Its bond to O is broken or made if it passes that length by 0.15 Å on both sides. Coordinates are in Å from the middle of the defect's anions, or from the O that has most of a lone hole, as are a form's distances to the chosen site and to other forms. The film's change leaves out any atom that is added or taken out, with its bonds.", "film's_making": "The film is modelled by 8 cubic, periodic and stoichiometric cells of 180 atoms, with no surface and no hydrogen of their own. A learned potential cooled each from a melt, at 10 K/ps from 1,900 to 700 K, at no pressure. r²SCAN relaxed the cells to zero pressure, though a cube keeps a shear stress of about 1 GPa, and aged them: it put a vacancy (neutral, and +2) or a proton at each O, or a hydride beside each metal atom, relaxed, undid that and relaxed again, and kept any form that was over 0.04 eV lower with no O–O or metal–metal bond. A wider search can still find lower ones. A sputtered or ALD film isn't made so, and its structure may differ.", "known_errors": "At 30 sites of ten such defects in three compositions, r²SCAN's search was repeated with up to twice the starts and other random shakes. Of their 55 forms, 51 kept their energy within 0.05 eV. The other four differed by 0.3 to 0.5 eV (20 to 35% of r²SCAN's mean gap), two each way, so a search can miss a lower form. In cells four times as large, relaxed again in r²SCAN at the lower cutoff and with no new search, 55 formation energies moved by 0.13 eV, and 39 levels by 0.12 (root mean squares; both about 9% of that gap). Those of charged added O, of two holes and of two trapped electrons moved by up to 0.5. At the same structures, 16 r²SCAN levels differed in VASP by 0.04 eV, and 47 formation energies by 0.08 (root mean squares; 3 and 6% of that gap). From each method's conduction edge, 27 two-electron levels of added O, and of N, F or Cl in an O's place, lay on average 0.60 eV higher in r²SCAN than in the RPA with G₀W₀'s edge, and 0.42 higher in HSE06 (20 and 14% of G₀W₀'s gap). DD-PBE0's and HISS's differed from the RPA's by 2 and 4% of it (root mean squares).", "lab_check": "No energy or level of this defect in an amorphous film was compared with a measurement, so those and their trends with composition are unchecked. We found no sound measured energy of a peroxide of In, Ga or Zn. In crystals, the enthalpies of making Li₂O₂, SrO₂ and BaO₂ from their metals' oxides and O₂ were compared with measured ones, at 298 K and with r²SCAN's harmonic modes. HSE06's were too high by 0.29 eV for each added O (a root mean square; 49% of their size), which misses our bar of 0.2 eV, DD-PBE0's by 49%, HISS's by 41% and r²SCAN's by 27%. HSE06's changes between metals were off by 17% of the measured changes, within our bar of 50%. HSE06's gap of amorphous InGaZnO₄ is 21% under measured ones, and DD-PBE0's and HISS's are 8 to 9% over.", "cell": {"atoms": "In36 Ga36 O108", "side_Å": 13.26, "film's_density_g/cm³": 6.02}, "site": "cell 7, site 116, an O that was chosen at random, apart from its cell's others", "cell's_gap_eV": {"r²SCAN": 1.74, "HSE06": 2.77, "DD-PBE0": 3.71, "HISS": 3.72, "HSE06, relaxed": 2.83}, "calculated_static_permittivity_in_the_correction": 12.9, "charges": [{"charge": "0", "starting_structures": "51", "it_is": "a peroxide ion", "bonds": ["O–O at 1.507 Å"], "its_anions": [{"atom": "O", "its_metals_(and_how_many_O_each_has)": "Ga at 2.00 Å (6 O), In at 2.16 Å (6 O)", "Bader_charge_e": -0.74}, {"atom": "O", "its_metals_(and_how_many_O_each_has)": "In at 2.22 Å (5 O), In at 2.34 Å (6 O), In at 2.53 Å (6 O)", "Bader_charge_e": -0.72}], "from_the_chosen_site_Å": 3.15, "film's_change": {"furthest_move": "O by 0.69 Å", "move_over_0.5_Å": "1 O", "bonds_made": "3 Ga–O"}, "atoms_within_3.5_Å_xyz": "O -0.28 0.45 0.53; O 0.28 -0.45 -0.53; In -0.93 -1.38 1.49; In -0.57 0.88 -2.10; Ga 0.72 2.18 0.66; In 2.44 -0.02 -1.33; O 0.10 2.58 -1.13; O 2.42 1.48 0.08; O 0.79 -1.26 2.63; O -2.51 0.23 -1.84; O -2.84 -1.27 0.62; O 1.10 -0.14 -3.01; O -1.04 2.51 1.73; In -3.41 0.67 0.00", "its_own_atoms'_wavenumbers_cm⁻¹": [836, 532, 340, 317, 253, 213], "highest_filled_Kohn–Sham_level,_where_it's_over_the_valence_edge_and_lies_at_the_defect,_from_the_conduction_edge_eV": {"HSE06, relaxed": -2.58}, "formation_energy_eV": {"r²SCAN": 0.76, "HSE06": 1.08, "DD-PBE0": 1.09, "HISS": 1.19, "HSE06, relaxed": 1.07}, "to_add_for_a_free_energy_eV": {"against": "0.2 bar of O₂"}}, {"charge": "−1", "starting_structures": "16, of which 5 trapped their charge on other atoms and 2 shared their charge with a band, or had no bond to hold it", "its_anions": [{"atom": "O", "its_metals_(and_how_many_O_each_has)": "Ga at 1.89 Å (5 O), Ga at 1.91 Å (5 O), In at 2.24 Å (6 O)", "Bader_charge_e": -1.09, "spin": 0.41}], "atoms_with_at_least_0.1_of_the_hole's_spin": [{"atom": "O", "its_metals_(and_how_many_O_each_has)": "Ga at 1.95 Å (5 O), Ga at 1.96 Å (5 O), In at 2.26 Å (6 O)", "Bader_charge_e": -1.05, "spin": 0.44, "is_the_defect's_own_atom": false}, {"atom": "O", "its_metals_(and_how_many_O_each_has)": "Ga at 1.89 Å (5 O), Ga at 1.91 Å (5 O), In at 2.24 Å (6 O)", "Bader_charge_e": -1.09, "spin": 0.41, "from_the_first_Å": 2.33, "is_the_defect's_own_atom": true}], "from_the_chosen_site_Å": 4.84, "film's_change": {"furthest_move": "In by 1.46 Å", "move_over_0.5_Å": "2 In, 4 O and 3 Ga", "bonds_broken": "2 In–O and 4 Ga–O", "bonds_made": "3 In–O and 4 Ga–O"}, "atoms_within_3.5_Å_xyz": "O 0.00 0.00 0.00; Ga 1.22 -0.48 -1.37; Ga 0.09 -0.66 1.79; In -1.63 1.47 0.44; O 1.76 0.33 1.49; O -1.54 0.19 2.14; O -0.13 -0.81 -2.59; O 1.81 1.27 -1.64; O 0.22 -2.46 1.33; O -0.95 2.13 -1.64; O 2.56 -1.49 -0.54; In -2.04 -0.13 -2.34; O -3.05 0.59 -0.74; O -0.62 3.08 1.22; Ga -0.28 -3.45 -0.10", "formation_energy_eV": {"r²SCAN": 0.16, "HSE06": 0.48, "DD-PBE0": 0.09, "HISS": 0.16, "HSE06, relaxed": 0.41}, "of_which_the_images'_correction_in_r²SCAN_eV": 0.03, "the_hole_as_it_relaxed_in_HSE06_directly,_with_that_method's_lengths_and_spins": {"its_anions": [{"atom": "O", "its_metals_(and_how_many_O_each_has)": "Ga at 1.88 Å (5 O), Ga at 1.91 Å (5 O), In at 2.22 Å (6 O)", "spin": 0.39}], "atoms_with_at_least_0.1_of_the_hole's_spin": [{"atom": "O", "its_metals_(and_how_many_O_each_has)": "Ga at 1.96 Å (5 O), Ga at 1.98 Å (5 O), In at 2.30 Å (6 O)", "spin": 0.52, "is_the_defect's_own_atom": false}, {"atom": "O", "its_metals_(and_how_many_O_each_has)": "Ga at 1.88 Å (5 O), Ga at 1.91 Å (5 O), In at 2.22 Å (6 O)", "spin": 0.39, "from_the_first_Å": 2.26, "is_the_defect's_own_atom": true}], "from_the_chosen_site_Å": 4.85, "from_the_other_charges'_forms_Å": {"0": 6.1, "−2": 0.5}, "film's_change": {"furthest_move": "In by 1.49 Å", "move_over_0.5_Å": "2 In, 5 O and 3 Ga", "bonds_broken": "3 In–O and 5 Ga–O", "bonds_made": "3 In–O and 4 Ga–O"}, "formation_energy_eV": {"HSE06, relaxed": 0.41}}}, {"charge": "−2", "starting_structures": "39", "it_is": "an oxide ion", "its_anions": [{"atom": "O", "its_metals_(and_how_many_O_each_has)": "Ga at 1.85 Å (4 O), Ga at 1.93 Å (5 O), In at 2.20 Å (6 O), In at 2.64 Å (6 O)", "Bader_charge_e": -1.34}], "from_the_chosen_site_Å": 4.93, "film's_change": {"furthest_move": "In by 1.45 Å", "move_over_0.5_Å": "2 In, 3 O and 3 Ga", "bonds_broken": "2 In–O and 4 Ga–O", "bonds_made": "3 In–O and 4 Ga–O"}, "atoms_within_3.5_Å_xyz": "O 0.00 0.00 0.00; Ga 1.42 -0.23 -1.16; Ga 0.48 -0.37 1.83; In -1.29 1.69 0.59; In -1.62 0.09 -2.08; O 0.25 -0.56 -2.57; O -1.16 0.48 2.34; O 0.62 -2.22 1.46; O 2.15 0.56 1.69; O -0.58 2.38 -1.48; O -2.76 0.90 -0.62; O 2.12 1.46 -1.50; O 2.85 -1.21 -0.45; Ga 0.08 -3.18 0.04; O -1.64 -2.96 -0.59", "its_own_atoms'_wavenumbers_cm⁻¹": [652, 475, 297], "formation_energy_eV": {"r²SCAN": -1.27, "HSE06": -1.36, "DD-PBE0": -2.18, "HISS": -2.27, "HSE06, relaxed": -1.41}, "of_which_the_images'_correction_in_r²SCAN_eV": 0.28, "to_add_for_a_free_energy_eV": {"against": "0.2 bar of O₂"}}], "between_the_charges'_forms_in_r²SCAN_Å": {"0 and −1": 6.1, "0 and −2": 6.1, "−1 and −2": 0.4}, "levels_from_the_conduction_edge_eV": {"(0/−2)": {"r²SCAN": -1.01, "HSE06": -1.22, "DD-PBE0": -1.64, "HISS": -1.73, "HSE06, relaxed": -1.24}, "(0/−1)": {"r²SCAN": -0.6, "HSE06": -0.6, "DD-PBE0": -1.0, "HISS": -1.03, "HSE06, relaxed": -0.66}, "(−1/−2)": {"r²SCAN": -1.42, "HSE06": -1.83, "DD-PBE0": -2.27, "HISS": -2.43, "HSE06, relaxed": -1.82}}, "those_levels_over_the_valence_edge_eV": {"(0/−2)": {"r²SCAN": 0.73, "HSE06": 1.55, "DD-PBE0": 2.07, "HISS": 1.99, "HSE06, relaxed": 1.59}, "(0/−1)": {"r²SCAN": 1.14, "HSE06": 2.17, "DD-PBE0": 2.71, "HISS": 2.7, "HSE06, relaxed": 2.17}, "(−1/−2)": {"r²SCAN": 0.32, "HSE06": 0.94, "DD-PBE0": 1.44, "HISS": 1.29, "HSE06, relaxed": 1.01}}, "correlation_energy_U,_the_second_electron's_level_less_the_first's_eV": {"r²SCAN": -0.83, "HSE06": -1.23, "DD-PBE0": -1.26, "HISS": -1.4, "HSE06, relaxed": -1.16}, "stablest_of_these_charges_at_the_conduction_edge,_before_any_hop": {"r²SCAN": "−2", "HSE06": "−2", "DD-PBE0": "−2", "HISS": "−2", "HSE06, relaxed": "−2"}, "those_methods_agree_on_it": true, "notes": ["At charge −2, this is the form into which it settled while its hops were searched, 0.57 eV under the first search's lowest in r²SCAN.", "At charge −1, the film doesn't go back once the defect is undone, but in r²SCAN stays 0.21 eV over where it began.", "At charge −2, the film doesn't go back once the defect is undone, but in r²SCAN stays 0.21 eV over where it began."], "note_on_the_runs": "A run of rough relaxations has up to four, with the time of all and the steps of the longest.", "run_times": ["rough r²SCAN relaxations of a search, in our DFT code, 46 runs (180 to 181 atoms): 194 to 1,443 s each on 4 vCPUs (AMD EPYC, Intel Xeon).", "relaxations with a learned potential, and not DFT, 2 runs (181 atoms): 7 to 9 s each on one shared H100.", "r²SCAN relaxation and single point, in our DFT code, 8 runs (180 to 181 atoms): 226 to 543 s each on 8 vCPUs (AMD EPYC, Intel Xeon).", "single points in HSE06, DD-PBE0, HISS, with the search for lower states, in our DFT code, 5 runs (181 atoms): 42 to 127 s each on one H100.", "HSE06 relaxation and single point, in our DFT code, 7 runs (181 atoms): 23 to 72 s each on one H100.", "r²SCAN force constants by finite differences, in our DFT code, 4 runs (180 to 181 atoms): 187 to 434 s each on 8 vCPUs (AMD EPYC).", "the molecule O₂ in each method, in our DFT code (2 atoms): 256 s on 8 vCPUs (AMD EPYC).", "rough r²SCAN relaxations of a search, in our DFT code (180 atoms): 55 s on 8 vCPUs (AMD EPYC).", "r²SCAN relaxation and single point, in our DFT code (180 atoms): 15 s on one H200.", "single points in HSE06, DD-PBE0, HISS, with the search for lower states, in our DFT code (180 atoms): 53 s on one H200.", "HSE06 relaxation and single point, in our DFT code (180 atoms): 26 s on one H200.", "single points in r²SCAN, HSE06, DD-PBE0, HISS, with the search for lower states, in our DFT code (180 atoms): 165 s on one H100.", "single points in HSE06, with the search for lower states, in our DFT code (180 atoms): 39 s on one H200."]}